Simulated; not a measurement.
{"formula": "SrMg2Au4Zn", "space_group": "R-3m", "property": "orbital make-up of the electronic states", "method": {"name": "r²SCAN, with Löwdin's projections of the states", "program": "our DFT code", "known_error": "In our tests on 61 crystals, our DFT code and VASP agreed within 0.05 eV on a centre and 1 point on a share nine times in ten, but another choice of orbitals often changes a share by 10 to 60% of itself, and typically moves a centre by 0.1 eV, or by 0.3 for an early metal's d and 0.7 for a metal's p."}, "notes": ["Our DFT code projects the states on free atoms' orbitals, made orthogonal by Löwdin's method, and our own script averages over energy, so counts and shares are approximate.", "A shell's centre is the mean energy of the middle 80% of its filled states, over all its element's atoms, and its marks are the means around their 10% and 90% points. Its count includes its share of the bonds, so a formally empty shell has one too.", "In our tests against measurement (in arXiv:1505.05245 and arXiv:2007.11150), r²SCAN put the d states of Zn and Cd 1.6 to 3.2 eV too high.", "Energies are from the Fermi level, and states are counted down to −12 eV, or −17 for Zn 3d. A shell may have gaps between its marks, so its centre is a mean and needn't be a level. Weight in a distant band can pull a mark far out, and the centre too.", "Densities of states are of both spins, and are converged to about 5%, except beside narrow peaks and in dips. Those at the Fermi level are averaged over about 0.1 eV, so beside a steep edge they take in its tail.", "The empty d shell of Sr is projected on for the shares, and not for the counts.", "The d shell of Sr is wide enough to take in part of the neighbours' states, so its weight at the Fermi level can be too high.", "These states are calculated without spin–orbit coupling, which would split Au 5d."], "caution": "Some of these results are doubtful; see the notes after them.", "values": {"filled_shells": {"Au 5d": {"electrons_per_atom": 9.8, "centre_eV": -4.88, "lower_mark_eV": -6.0, "upper_mark_eV": -3.8}, "Zn 3d": {"electrons_per_atom": 10.0, "centre_eV": -7.81, "lower_mark_eV": -8.0, "upper_mark_eV": -6.7}}, "states_at_the_fermi_level_per_eV_per_atom": 0.3, "mean_states_per_eV_per_atom_in_ranges_from_the_fermi_level": {"−1.5 to 0 eV": 0.29, "−0.3 to 0 eV": 0.32, "0 to 0.3 eV": 0.33, "0 to 1.5 eV": 0.35}, "shares_at_the_fermi_level_percent": {"Sr 4d": 21, "Au 5d": 6, "the rest": 73}, "states_at_the_fermi_level_per_eV_per_atom_of_its_element": {"Sr 4d": 0.49, "Au 5d": 0.038, "Zn 3d": 0.004}}, "structure": {"cell": {"a": 4.534, "c": 27.756}, "sites": [["Sr", "3a", 0, 0, 0], ["Mg", "6c", 0, 0, 0.2347], ["Au", "6c", 0, 0, 0.1338], ["Au", "6c", 0, 0, 0.4045], ["Zn", "3b", 0, 0, 0.5]], "relaxed_in": "r²SCAN", "starting_structure": "a calculated one from the Alexandria database"}, "ground_state": {"method": "r²SCAN", "program": "our DFT code", "energy_above_hull_meV_per_atom": 72, "magnetic_order": "none"}, "notes_on_the_results": {"notes": ["Within 1.5 eV of the Fermi level the density of states, per eV and atom and averaged over about 0.1 eV, is highest (0.41) at +0.30 eV. Within 1.5 eV of the Fermi level it is lowest (0.23) at −0.80 eV.", "The rest of the states lies in shells that aren't named, such as most elements' outer s, or in no orbital, as between the atoms. At the Fermi level it is so large that the named shells are a poor description. Most metals' empty p shells aren't projected on, so their neighbours' counts and shares take in part of that weight."]}, "run_times": {"this_property": ["Our DFT code, r²SCAN single point with density of states, 2 runs (8 atoms, 9×9×9 k-mesh, 17×17×17 k-mesh for the density of states): 66 to 76 s each on 16 vCPUs (Intel Xeon).", "Of these, the runs added for the analysis of the shells (methods run: r²SCAN) used 18 vCPU-minutes.", "Of these, the runs added for the analysis of the Fermi level (methods run: r²SCAN) used 20 vCPU-minutes.", "A calculation may also rest on runs that weren't added for it."]}}